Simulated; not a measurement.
{"series": "PtF2* + H* → PtF* + HF*, on the clean faces of conductors", "what_changes": "the face", "about": "These values are gathered from the members' own records, and the series may have further members that aren't given here. A pair of members is compared in the methods that have both. The methods disagree on it if two put it in opposite orders, each by more than any stated margin, and it's otherwise too close to tell if one is within that margin. Signs are counted likewise. A percentage is null where the mean size is within the margin. Agreement between methods doesn't show that they're right.", "quantities": [{"quantity": "the reaction's energy, in eV", "methods_and_checks": ["Plane-wave PAW DFT. rev-vdW-DF2 made the structures and vibrations, from starts that learned potentials proposed, and r²SCAN+rVV10, optB88-vdW and RPBE are single points on those structures. optB88-vdW is close kin to rev-vdW-DF2, so their agreement shows little, and RPBE has no dispersion, so it binds large fragments too weakly. A star marks what is adsorbed. Each fragment is alone in its cell on a clean face, where a film that grows is crowded and rough. Energies are electronic, with no zero-point energy unless they say so. Against 9 binding energies of H, O and small molecules on Ru, Rh and Ir, derived from measurements, the mean absolute error was 0.33 eV (29% of the mean size) in rev-vdW-DF2, 0.49 (43%) in r²SCAN+rVV10, 0.33 (29%) in optB88-vdW and 0.29 (25%) in RPBE. In rev-vdW-DF2, all of them were too strong. RPBE's error is mostly that of NH₃ and two alkanes, which it binds too weakly or not at all. In rev-vdW-DF2, 7 differences between them of over 0.2 eV (0.61 on average) were 25% off, and 100% had the right sign. So rev-vdW-DF2 missed our pass mark (0.2 eV and 25%, with differences under 50% off and 85% right in sign). Trends between faces are barely tested. No measured case had a halogen, a precursor or a large ligand, or was on Mo or a compound. In all 26 whole reactions that were checked against tabulated enthalpies (of metal halides, carbonyls and RuO₄), all four methods put the way from the gaseous precursor to the film too far uphill, by a mean 1.6 to 1.9 eV a molecule (47% to 57% of the mean size). Their spread doesn't show this error, and how it's shared among the steps is unknown."], "members": [{"member": "Pt(111)", "rev-vdW-DF2": -0.5, "r²SCAN+rVV10": -0.17, "optB88-vdW": -0.49, "RPBE": -0.98}, {"member": "PtSi(011)", "rev-vdW-DF2": -0.39, "r²SCAN+rVV10": -0.28, "optB88-vdW": -0.28, "RPBE": -0.54}], "agreement": {"margin": 0.05, "all methods but RPBE": {"on_each_member's_sign": {"agree": 2, "disagree": 0}, "on_each_pair's_order": {"agree": 0, "disagree": 1}}, "all methods": {"on_each_member's_sign": {"agree": 2, "disagree": 0}, "on_each_pair's_order": {"agree": 0, "disagree": 1}}, "r²SCAN+rVV10 against rev-vdW-DF2": {"on_each_member's_sign": {"agree": 2, "disagree": 0}, "on_each_pair's_order": {"agree": 0, "disagree": 1}, "mean_difference": 0.22, "mean_absolute_difference_as_percent_of_the_mean_size": 49.4, "mean_absolute_difference_in_changes_between_members_as_percent_of_their_mean_size": 200.0}, "optB88-vdW against rev-vdW-DF2": {"on_each_member's_sign": {"agree": 2, "disagree": 0}, "on_each_pair's_order": {"agree": 1, "disagree": 0}, "mean_difference": 0.06, "mean_absolute_difference_as_percent_of_the_mean_size": 13.5, "mean_absolute_difference_in_changes_between_members_as_percent_of_their_mean_size": 90.9}, "RPBE against rev-vdW-DF2": {"on_each_member's_sign": {"agree": 2, "disagree": 0}, "on_each_pair's_order": {"agree": 1, "disagree": 0}, "mean_difference": -0.315, "mean_absolute_difference_as_percent_of_the_mean_size": 70.8, "mean_absolute_difference_in_changes_between_members_as_percent_of_their_mean_size": 300.0}}}, {"quantity": "the barrier, as the rise from the reactants to the highest of them, the top and the products, in eV", "methods_and_checks": ["Plane-wave PAW DFT. rev-vdW-DF2 made the structures and vibrations, from starts that learned potentials proposed, and r²SCAN+rVV10, optB88-vdW and RPBE are single points on those structures. optB88-vdW is close kin to rev-vdW-DF2, so their agreement shows little, and RPBE has no dispersion, so it binds large fragments too weakly. A star marks what is adsorbed. Each fragment is alone in its cell on a clean face, where a film that grows is crowded and rough. Energies are electronic, with no zero-point energy unless they say so. Against 15 barriers of small molecules on Ru, Rh, Ir and NiAl, derived from measurements (three are those of functionals that match molecular beams, one of them RPBE), the mean absolute error was 0.41 eV (46% of the mean size) in rev-vdW-DF2, 0.50 (55%) in r²SCAN+rVV10, 0.35 (39%) in optB88-vdW and 0.16 (18%) in RPBE. On average rev-vdW-DF2 put the 7 from the gas 0.56 eV (77%) too low, the 5 splittings on the surface 0.29 eV (31%) too low and the 3 recombinations 0.28 eV (22%) too high. In rev-vdW-DF2, 29 differences between them of over 0.2 eV (0.87 on average) were 58% off, and 86% had the right sign. So rev-vdW-DF2 missed our pass mark (0.2 eV and 25%, with differences under 50% off and 85% right in sign). RPBE met it. Trends between faces are barely tested. No measured case had a halogen, a precursor or a large ligand, or was on Mo or a silicide. In all 26 whole reactions that were checked against tabulated enthalpies (of metal halides, carbonyls and RuO₄), all four methods put the way from the gaseous precursor to the film too far uphill, by a mean 1.6 to 1.9 eV a molecule (47% to 57% of the mean size). Their spread doesn't show this error, and how it's shared among the steps is unknown."], "members": [{"member": "Pt(111)", "note": "On the lowest proposed path DFT couldn't converge this step's saddle, so the barrier is only an estimate, which may be too high or too low. ", "rev-vdW-DF2": 0.19, "r²SCAN+rVV10": 0.47, "optB88-vdW": 0.17, "RPBE": 0.0}, {"member": "PtSi(011)", "note": "On the lowest proposed path DFT couldn't converge this step's saddle, so the barrier is only an estimate, which may be too high or too low. Further bonds part past its top. The minimum just before the top, with the reactants side by side, lies 0.30 eV below them apart, so the barrier from there is that much higher.", "r²SCAN+rVV10": 0.97, "optB88-vdW": 1.01, "RPBE": 0.98}]}]}